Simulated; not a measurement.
{"formula": "HgAl2Te4", "space_group": "I-4", "property": "spin–orbit splittings at the band edges", "method": {"name": "r²SCAN with spin–orbit coupling", "program": "dft", "known_error": "In our tests on 11 semiconductors with no atom heavier than tellurium, r²SCAN's split-off energies were typically 5% under the measured ones (in Carrier and Wei, arXiv:cond-mat/0403409), while its gaps are usually too narrow, and its spin splittings have had only one test against measurement (Sakano et al., arXiv:1205.3005)."}, "notes": ["The bands, and so the gap, were made self-consistent with spin–orbit coupling, with no atom moved.", "Coordinates of k are in the reciprocal axes of the conventional cell.", "The remaining notes are on the crystal's structure and ground state.", "The gap in r²SCAN+rVV10 is typically 20 to 30% too narrow, by our tests.", "With spin–orbit coupling a gap in r²SCAN+rVV10 is usually too narrow, so it needn't be nearer the real one than the gap without."], "structure": {"cell": {"a": 6.176, "c": 11.795}, "sites": [["Hg", "2a", 0, 0, 0], ["Al", "2b", 0, 0, 0.5], ["Al", "2c", 0, 0.5, 0.25], ["Te", "8g", 0.2243, 0.2465, 0.6386]], "relaxed_in": "r²SCAN+rVV10", "starting_structure": "a calculated one from the Materials Project"}, "values": {"r²SCAN_gap_without_the_coupling_eV": 1.55, "r²SCAN_gap_with_the_coupling_eV": 1.29, "valence_top_at": "Γ", "conduction_bottom_at": "zone-boundary point k = (0, 0, 1)", "valence_split_off_energy_eV": 0.8, "valence_spin_splitting_meV": 0, "valence_spin_splitting_coefficient_α_eV_Å": "under 0.05", "conduction_spin_splitting_meV": 0, "conduction_spin_splitting_coefficient_α_eV_Å": 0.12}, "ground_state": {"method": "r²SCAN+rVV10", "program": "dft", "energy_above_hull_meV_per_atom": 0, "magnetic_order": "none"}, "notes_on_the_results": {"notes": ["Without the coupling, the valence edge at Γ has three levels within 175 meV. With it, the second pair of levels there lies 123 meV lower than the first, and the third 878 meV lower. That fits one threefold level which the crystal field has split, with a split-off energy of 803 meV, though the levels' orbitals weren't examined.", "Without the coupling, the conduction edge isn't a threefold level that lies clear of the other bands, so it gets no split-off energy.", "Spins at the valence edge: the band's two branches lie within 1 meV of each other. Near Γ they have no splitting that is linear in k, or one with a coefficient under 0.05 eV Å. The fit gives about 0.025, which is too small to be resolved here.", "Spins at the conduction edge: the band's two branches lie within 1 meV of each other. Near the zone-boundary point k = (0, 0, 1) they part by 2αk, with a linear coefficient α of 0.12 eV Å across [0 0 1] and next to nothing along it. The spins turn the opposite way to k as k goes round the point, in Dresselhaus's pattern. Their component along any one axis makes up at most 50% of their squared length, with each direction of k weighted by its splitting squared. Rashba's pattern makes up 0% of the spins' squared length, with the same weights."]}, "run_times": {"this_property": ["r²SCAN single point, 2 runs (7 atoms): 8 s (4×4×4 k-mesh) and 15 s (200 k-points) on 4 vCPUs (AMD EPYC).", "r²SCAN single point with band energies, 2 runs (7 atoms, 4×4×4 k-mesh): 12 s (bands at 26 k-points) and 19 s (bands at 62 k-points) on 4 vCPUs (AMD EPYC).", "r²SCAN+SOC single point with band energies (7 atoms, 4×4×4 k-mesh, with a search for the band edges over many further k-points): 17 s on 16 vCPUs (AMD EPYC).", "Together these used 8.1 vCPU-minutes."]}}